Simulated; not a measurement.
{"formula": "Sr2CeIrO6", "space_group": "P2_1/c", "property": "orbital make-up of the electronic states", "method": {"name": "r²SCAN, with Löwdin's projections of the states", "program": "our DFT code", "known_error": "In our tests on 61 crystals, our DFT code and VASP agreed within 0.05 eV on a centre and 1 point on a share nine times in ten, but another choice of orbitals often changes a share by 10 to 60% of itself, and typically moves a centre by 0.1 eV, or by 0.3 for an early metal's d and 0.7 for a metal's p."}, "notes": ["Our DFT code projects the states on free atoms' orbitals, made orthogonal by Löwdin's method, and our own script averages over energy, so counts and shares are approximate.", "A shell's centre is the mean energy of the middle 80% of its filled states, over all its element's atoms, and its marks are the means around their 10% and 90% points. Its count includes its share of the bonds, so a formally empty shell has one too.", "What a shell has below the lowest energy that is counted, as in the 2s bands of N, O and F, is left out, so its count can be short.", "Energies are from the Fermi level, and states are counted down to −12 eV. A shell may have gaps between its marks, so its centre is a mean and needn't be a level. Weight in a distant band can pull a mark far out, and the centre too.", "Densities of states are of both spins, and are converged to about 5%, except beside narrow peaks and in dips. Those at the Fermi level are averaged over about 0.1 eV, so beside a steep edge they take in its tail.", "The rest of the states lies in shells that aren't named, such as most elements' outer s, or in no orbital, as between the atoms. Most metals' empty p shells aren't projected on, so their neighbours' counts and shares take in part of that weight.", "The empty d shell of Sr is projected on for the shares, and not for the counts.", "The d shells of Sr and Ce are wide enough to take in part of the neighbours' states, so their weight in the filled states and at the Fermi level can be too high.", "These states are calculated without spin–orbit coupling, which would split Ce 4f and Ir 5d.", "The remaining notes are on the crystal's structure and ground state.", "r²SCAN leaves the 4f electron of trivalent Ce at the Fermi level, which can make an insulator a metal. A partly filled 4f shell has several states in r²SCAN, and a calculation can end in one that is up to 0.1 eV per atom above the lowest.", "Without a U, r²SCAN can turn an insulating oxide or halide with moments into a metal.", "The magnetic orders were compared without spin–orbit coupling, which is strong on Ir, and can change which is lowest.", "r²SCAN can give a metal moments that are too large, or that the real one lacks, and can choose the wrong order."], "caution": "The crystal's structure or ground state is in some doubt; see the notes after the results.", "values": {"filled_shells": {"Ce 5d": {"electrons_per_atom": 1.6, "centre_eV": -4.47, "lower_mark_eV": -6.6, "upper_mark_eV": -1.9}, "Ce 4f": {"electrons_per_atom": 1.0, "centre_eV": -2.61, "lower_mark_eV": -4.9, "upper_mark_eV": -0.5}, "Ir 5d": {"electrons_per_atom": 6.6, "centre_eV": -3.73, "lower_mark_eV": -6.5, "upper_mark_eV": -0.5}, "O 2p": {"electrons_per_atom": 4.9, "centre_eV": -3.87, "lower_mark_eV": -6.1, "upper_mark_eV": -2.2}}, "states_at_the_fermi_level_per_eV_per_atom": 0.16, "mean_states_per_eV_per_atom_in_ranges_from_the_fermi_level": {"−1.5 to 0 eV": 0.33, "−0.3 to 0 eV": 0.1, "0 to 0.3 eV": 0.33, "0 to 1.5 eV": 0.83}, "shares_at_the_fermi_level_percent": {"Ir 5d": 55, "O 2p": 27, "Ce 4f": 13, "Sr 4d": 2, "Ce 5d": 1, "the rest": 2}, "states_at_the_fermi_level_per_eV_per_atom_of_its_element": {"Sr 4d": 0.018, "Ce 5d": 0.016, "Ce 4f": 0.2, "Ir 5d": 0.86, "O 2p": 0.07}}, "structure": {"cell": {"a": 5.841, "b": 5.877, "c": 10.042, "beta": 124.99}, "sites": [["Sr", "4e", 0.2628, 0.0368, 0.7516], ["Ce", "2a", 0, 0, 0], ["Ir", "2d", 0.5, 0, 0.5], ["O", "4e", 0.1887, 0.0178, 0.266], ["O", "4e", 0.2668, 0.7066, 0.0411], ["O", "4e", 0.3438, 0.2293, 0.0418]], "relaxed_in": "r²SCAN", "starting_structure": "a measured one from the Crystallography Open Database"}, "ground_state": {"method": "r²SCAN", "program": "our DFT code", "energy_above_hull_meV_per_atom": 15, "magnetic_order": "ferromagnetic", "kind_of_order_is_decided_in_this_method": false}, "notes_on_the_results": {"notes": ["Within 1.5 eV of the Fermi level the density of states, per eV and atom and averaged over about 0.1 eV, is highest (2.82) at +1.20 eV. Unaveraged, it is under 0.002, as in a gap or a very light band, from about +0.37 to +0.88 eV.", "The remaining notes are on the crystal's structure and ground state.", "The magnetic order is undecided, since the lowest states are too close to rank with confidence."]}, "run_times": {"this_property": ["Our DFT code, r²SCAN single point with density of states, 2 runs (20 atoms, 180 k-points, 968-point k-mesh for the density of states, spin-polarised): 2.3 to 2.5 min each on 16 vCPUs (AMD EPYC).", "Of these, the runs added for the analysis of the shells (methods run: r²SCAN) used 40 vCPU-minutes.", "Of these, the runs added for the analysis of the Fermi level (methods run: r²SCAN) used 37 vCPU-minutes.", "A calculation may also rest on runs that weren't added for it."]}}